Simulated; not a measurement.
{"formula": "Y2CoSn3", "space_group": "Cm", "property": "Bader charges", "method": {"name": "r²SCAN, with Bader's analysis of the density", "program": "our DFT code", "known_error": "In our tests on over 100 crystals, our DFT code's and VASP's mean charges of an element differed by 0.01 e in the median, and by about 0.3 e at most, in perchlorates, where our DFT code's match a calculation with all the electrons."}, "notes": ["Sites are numbered by element in the order of the structure's list, and are given only where an element's atoms differ by 0.05 e or more.", "A Bader charge is not an oxidation state: in a salt it's usually smaller, and in an alloy it also counts how the atoms share the space.", "Our own script averages the atoms' charges, and gives any maximum of the density on a bond between two like atoms of a non-metal or metalloid to those atoms.", "Electrons between the atoms, as in an electride, count as an atom's unless the density has a maximum there.", "The values leave out spin–orbit coupling.", "The remaining notes are on the crystal's structure and ground state.", "r²SCAN puts the magnetic metals Cr, Fe and Co too low in energy beside many of their compounds, so one that has been made can seem unstable, most of all where that element is among its competing phases.", "r²SCAN can give a metal moments that are too large, or that the real one lacks, and can choose the wrong order."], "caution": "The crystal's structure or ground state is in some doubt; see the notes after the results.", "structure": {"cell": {"a": 10.975, "b": 4.546, "c": 7.25, "beta": 129.41}, "sites": [["Y", "2a", 0, 0, 0], ["Y", "2a", 0.1272, 0, 0.6022], ["Co", "2a", 0.3751, 0, 0.558], ["Sn", "2a", 0.3899, 0, 0.2083], ["Sn", "2a", 0.661, 0, 0.9183], ["Sn", "2a", 0.7509, 0, 0.4259]], "relaxed_in": "r²SCAN", "starting_structure": "a calculated one from the Alexandria database"}, "values": {"mean_charges_e": {"Y": 1.55, "Co": -0.74, "Sn": -0.78}, "charges_of_unlike_sites_e": {"Sn1": -0.81, "Sn2": -0.9, "Sn3": -0.64}, "mean_basin_volumes_Å3": {"Y": 17.3, "Co": 18.8, "Sn": 28.8}}, "ground_state": {"method": "r²SCAN", "program": "our DFT code", "energy_above_hull_meV_per_atom": 120, "magnetic_order": "antiferromagnetic"}, "notes_on_the_results": {"notes": ["The remaining notes are on the crystal's structure and ground state.", "In its magnetic order, a distortion strains the crystal by up to 0.3%, which is averaged out in the structure that is given."]}, "run_times": {"this_property": ["Our DFT code, r²SCAN single point with Bader charges (12 atoms, 360 k-points, spin-polarised): 3.9 min on 16 vCPUs (AMD EPYC)."]}}